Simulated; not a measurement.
{"formula": "AlPaVO6", "space_group": "P312", "property": "electric field gradients and quadrupole couplings", "method": {"name": "r²SCAN", "program": "dft", "known_error": "In our tests on 74 crystals, none a known magnet or with a U, 83 quadrupole couplings lay typically 10% from the measured ones, but small ones can be far off, and in four salts with nearly degenerate d orbitals Fe's Mössbauer splittings were mostly 1.6 to 3 times too large."}, "notes": ["The gradients are for atoms at rest. Vzz is the tensor's principal value of largest size. A coupling is the size of eQVzz/h, for the isotope's tabulated quadrupole moment Q (Stone, IAEA, INDC(NDS)-0833, 2021).", "Spin–orbit coupling is left out, which can move the gradients at and beside Pa. In our tests it moved some heavy elements' by next to nothing, and Bi's in Bi₂Se₃ by over half.", "The remaining notes are on the crystal's structure and ground state.", "Few compounds of Pa have been made, so a missing competing phase is likelier than usual.", "r²SCAN can choose the wrong magnetic order, or give one to a crystal that really has none."], "caution": "The crystal's structure or ground state is in some doubt; see the notes after the results.", "structure": {"cell": {"a": 4.945, "c": 4.759}, "sites": [["Al", "1a", 0, 0, 0], ["Pa", "1d", "1/3", "2/3", 0.5], ["V", "1e", "2/3", "1/3", 0], ["O", "6l", 0.3289, 0.0207, 0.2215]], "relaxed_in": "r²SCAN", "starting_structure": "a calculated one from the Alexandria database"}, "values": {"sites": {"Al": {"Vzz_1e21_V_per_m2": -0.49, "asymmetry": 0.74, "isotope": "27Al", "quadrupole_coupling_size_MHz": 1.73, "highest_NQR_line_MHz": 0.478}, "Pa": {"Vzz_1e21_V_per_m2": null}, "V": {"Vzz_1e21_V_per_m2": 6.04, "asymmetry": 0.15, "isotope": "51V", "quadrupole_coupling_size_MHz": 7.6, "highest_NQR_line_MHz": 1.62}, "O": {"Vzz_1e21_V_per_m2": -3.75, "asymmetry": 0.46, "isotope": "17O", "quadrupole_coupling_size_MHz": 2.32, "highest_NQR_line_MHz": 0.671}}}, "ground_state": {"method": "r²SCAN", "program": "dft", "energy_above_hull_meV_per_atom": 26, "magnetic_order": "ferromagnetic", "kind_of_order_is_decided_in_this_method": false}, "notes_on_the_results": {"notes": ["In 10²¹ V/m², Vzz comes out as −30.3 (asymmetry 0.29) at Pa. That isn't given as a value, since the f shell may be partly filled, and this calculation can't be relied on for which of its orbitals are filled.", "By Löwdin's projections, Al's p orbital along the axis of Vzz holds 0.44 electrons, and the two across it 0.44 each on average. These counts move charge from anions to cations, so they compare only between sites with like neighbours, and to about 0.03 electron. In our tests an imbalance of under 0.2 electron followed the gradient poorly.", "The gradients are those of the magnetic state, whose order, uneven filling of the orbitals or slight distortion can give a site a gradient or an asymmetry that the structure's symmetry forbids. Where it makes a site's atoms differ, the largest is given. Vzz runs from −0.49 to +0.38 at Al, from −30.3 to −23.5 at Pa, from +5.52 to +6.04 at V and from −3.75 to +2.22 at O. An NQR line leaves out the hyperfine field of that order, which would split it.", "The remaining notes are on the crystal's structure and ground state.", "A distortion to a lower symmetry strains the crystal by up to 0.7% and shifts atoms by up to 0.08 Å, which is averaged out in the structure that is given.", "Without a U, the gap in r²SCAN of a compound with moments on an open d shell can be several times too narrow."]}, "run_times": {"this_property": ["r²SCAN single point with electric field gradients (36 atoms, 128 k-points, spin-polarised): 2.6 min on 16 vCPUs (Intel Xeon).", "r²SCAN single point (36 atoms, 128 k-points, spin-polarised): 82 s on 16 vCPUs (AMD EPYC).", "Together these used 63 vCPU-minutes."]}}